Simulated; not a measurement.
{"formula": "Zr4Nb2Al3C3", "space_group": "C2/c", "property": "plasma frequency and Fermi velocity", "method": {"name": "r²SCAN", "program": "The DFT code and BoltzTraP2 26.3.1", "known_error": "In our tests on 28 metals, its plasma frequencies missed the measured ones by 13% in the median and were mostly too high, most of all in the magnets Fe and FeSn, at 1.7 and 2.6 times the measured."}, "notes": ["BoltzTraP2 interpolated the bands from 8807 irreducible k-points. The sums over the Fermi surface are at 300 K, without spin–orbit coupling. The plasma frequency is Drude's, unscreened. All electrons are taken to have one mean free path λ, which isn't calculated. Correlations that make electrons heavier are left out."], "values": {"plasma_frequency_eV": 2.6, "rms_fermi_velocity_1e5_m_per_s": 3.56, "resistivity_times_mean_free_path_1e-16_ohm_m2": 28.1, "lowest_plasma_frequency_eV": 2.3, "highest_plasma_frequency_eV": 2.76, "resistivity_times_mean_free_path_along_best_axis_1e-16_ohm_m2": 26.7, "resistivity_times_mean_free_path_along_worst_axis_1e-16_ohm_m2": 29.7}, "structure": {"cell": {"a": 9.755, "b": 5.636, "c": 14.566, "beta": 102.92}, "sites": [["Zr", "8f", 0.1143, 0.0796, 0.0928], ["Zr", "8f", 0.2172, 0.0851, 0.4072], ["Nb", "8f", 0.0583, 0.4151, 0.9196], ["Al", "4e", 0, 0.8754, 0.25], ["Al", "8f", 0.1461, 0.437, 0.2491], ["C", "4c", 0.25, 0.25, 0], ["C", "8f", 0.0818, 0.2544, 0.5001]], "relaxed_in": "r²SCAN", "starting_structure": "a calculated one from the Open Quantum Materials Database"}, "ground_state": {"method": "r²SCAN", "program": "dft", "energy_above_hull_meV_per_atom": 28, "magnetic_order": "none"}, "notes_on_the_results": {"notes": ["The plasma frequency is 2.76 eV at 5° from a, 2.73 along b and 2.30 at 5° from the normal to the ab plane, with a root mean square of 2.60. On their own k-mesh, these sums have 0.33 states per eV and atom at the Fermi level.", "The resistivity times λ is 26.7 × 10⁻¹⁶ Ω m² at 11° from a, 28.0 along b and 29.7 at 11° from the normal to the ab plane, with a harmonic mean of 28.1."]}, "run_times": {"this_property": ["r²SCAN single point with band energies, 22 runs (24 atoms, 120 k-points): from 18 s (bands at 57 k-points) to 2.2 min (bands at 971 k-points) on 16 vCPUs, summing to 29 min.", "BoltzTraP2, band interpolation and Boltzmann transport, 5 runs (24 atoms): from 3 s (8 bands, 57 irreducible k-points) to 55 s (9 bands, 2,913 irreducible k-points) on 4 vCPUs (AMD EPYC), summing to 73 s.", "BoltzTraP2, band interpolation and Boltzmann transport (24 atoms, 9 bands, 8,807 irreducible k-points): 3.9 min on 32 vCPUs (AMD EPYC).", "Together these used 10 vCPU-hours."]}}